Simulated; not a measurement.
{"formula": "Co2NiGa", "space_group": "Cmcm", "property": "relaxed structure and formation energy", "method": {"name": "r²SCAN", "program": "dft", "known_error": "On magnetic metals in our tests, it missed measured formation enthalpies by 0.08 eV per atom and volumes by 2% on average. Its competing phases and elements may have used any of our builds. Put on one zero, their energies agreed within 0.13 meV per atom in nine of ten, but about one magnetic run in fifty ended in another state."}, "notes": ["A learned potential took the relaxation's first steps, and DFT finished it. No distortion of lower symmetry was looked for, except any that an order of spins or orbitals brings, so the crystal may be unstable against one.", "The hull is built from a list of measured and predicted phases of these elements, in the same method. Most of those were relaxed by a learned potential and then loosely by DFT, which in a few left the potential's cell as it was.", "In our tests the cohesive energies of 22 transition metals missed by 0.4 eV per atom on average, and a compound carries its elements' errors in proportion.", "The states at the Fermi level are averaged over about 0.1 eV.", "The formation energy is relative to ferromagnetic fcc Co (lower in r²SCAN than its usual form), ferromagnetic fcc Ni and α-Ga.", "r²SCAN puts the magnetic metals Cr, Fe and Co too low in energy beside many of their compounds, so one that has been made can seem unstable, most of all where that element is among its competing phases. In our tests, the formation energies of CoSb, Co₂P, Zr₂Co, HfCo₂, FeGe, FeSi and Cr₃Si lay about 0.1 to 0.2 eV per atom above measured ones, but those of Pt's alloys with Cr or Fe (CrPt₃, FePt, FePt₃ and Fe₃Pt) lay about as far below.", "r²SCAN can give a metal moments that are too large, or that the real one lacks, and can choose the wrong order."], "values": {"formation_energy_eV_per_atom": -0.117, "energy_above_hull_meV_per_atom": 84, "cohesive_energy_eV_per_atom": 4.35, "band_gap_eV": 0.0, "states_at_fermi_level_per_eV_per_atom": 0.57, "unenhanced_sommerfeld_coefficient_mJ_per_K2_per_mol_of_atoms": 1.35, "density_g_per_cm3": 8.99, "volume_Å3_per_atom": 11.38, "magnetic_order": "antiferromagnetic", "kind_of_order_is_decided_in_this_method": true, "net_moment_μB_per_formula_unit": 0.0, "dimensions_of_bonding": 3, "is_polar": false, "nearest_neighbours_Å": {"Co–Co": 2.41, "Ni–Ga": 2.44}, "neighbours": {"Co": "4 Co (2 at 2.41, 1 at 2.43 and 1 at 2.45 Å), 4 Ni (1 at 2.52, 2 at 2.57 and 1 at 2.63 Å) and 4 Ga (2 at 2.57 and 2 at 2.60 Å) [anticuboctahedron]", "Ni": "4 Ga at 2.44 Å and 8 Co (2 at 2.52, 4 at 2.57 and 2 at 2.63 Å) [anticuboctahedron]", "Ga": "4 Ni at 2.44 Å and 8 Co (4 at 2.57 and 4 at 2.60 Å) [anticuboctahedron]"}, "shortest_distances_of_other_pairs_Å": {"Ga–Ga": 3.43, "Ni–Ni": 3.48}, "lowest_mixture_of_other_formulas": [{"formula": "NiGa", "space_group": "P6/mmm", "share_of_atoms": 0.5, "formation_energy_eV_per_atom": -0.402, "structure_is_by_analogy": true}, {"formula": "Co", "share_of_atoms": 0.5}], "energy_above_that_mixture_meV_per_atom": 84}, "structure": {"cell": {"a": 4.886, "b": 9.06, "c": 4.113}, "sites": [["Co", "8g", 0.2491, 0.0694, 0.25], ["Ni", "4c", 0, 0.3264, 0.25], ["Ga", "4c", 0, 0.819, 0.25]], "relaxed_in": "r²SCAN", "before_relaxation": {"source": "a calculated one from the Open Quantum Materials Database", "space_group": "Cmcm", "cell": {"a": 5.015, "b": 8.921, "c": 4.107}, "sites": [["Co", "8g", 0.2477, 0.0734, 0.25], ["Ni", "4c", 0, 0.3314, 0.25], ["Ga", "4c", 0, 0.8246, 0.25]]}}, "notes_on_the_results": {"notes": ["The NiGa in the mixture lies 41 meV per atom below a measured form, which is in space group Pm-3m (COD 1523760).", "Another structure of this formula, one from the Materials Project in space group I4/mmm, lies 9 meV per atom above the crystal."]}, "run_times": {"relaxation_and_ground_state": ["The learned potential PET-OMat, first guess at the structure, which DFT may not use (8 atoms): 9 s on 4 vCPUs (AMD EPYC).", "r²SCAN single point, 12 runs: from 10 s (8 atoms, 96 k-points, spin-polarised) to 76 s (16 atoms, 168 k-points, spin-polarised, light settings) on 4 vCPUs (Intel Xeon), summing to 7.6 min.", "r²SCAN single point, 9 runs (spin-polarised): from 12 s (16 atoms, 180 k-points, light settings) to 19 s (16 atoms, 504 k-points) on 16 vCPUs, summing to 2.3 min.", "r²SCAN relaxation, 6 runs (spin-polarised): from 8 s (8 atoms, 420 k-points, 6 steps) to 62 s (16 atoms, 240 k-points, 10 steps) on 16 vCPUs, summing to 2.9 min.", "r²SCAN single point with band energies (16 atoms, 504 k-points, bands at 228 k-points, spin-polarised): 85 s on 16 vCPUs (Intel Xeon).", "Together these used 2.3 vCPU-hours."]}}